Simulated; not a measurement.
{"formula": "Ca3MgPd8", "space_group": "R3m", "property": "relaxed structure and formation energy", "method": {"name": "r²SCAN", "program": "dft", "known_error": "On alloys and other crystals with few anions or none in our tests, it missed measured formation enthalpies by 0.05 eV per atom and volumes by 1.5% on average. Its competing phases and elements may have used any of our builds. Put on one zero, their energies agreed within 0.13 meV per atom in nine of ten, but about one magnetic run in fifty ended in another state."}, "notes": ["A learned potential took the relaxation's first steps, and DFT finished it. No distortion of lower symmetry was looked for, except any that an order of spins or orbitals brings, so the crystal may be unstable against one.", "The hull is built from a list of measured and predicted phases of these elements, in the same method. Most of those were relaxed by a learned potential and then loosely by DFT, which in a few left the potential's cell as it was.", "In our tests the cohesive energies of 22 transition metals missed by 0.4 eV per atom on average, and a compound carries its elements' errors in proportion.", "The states at the Fermi level are averaged over about 0.1 eV.", "A label such as Ca1 counts that element's sites, in the structure's order.", "The formation energy is relative to fcc Ca, hcp Mg and fcc Pd (ferromagnetic in r²SCAN, unlike the real metal; the moments lower that metal by about 10 meV per Pd atom).", "Our list of phases has no other structure of this formula, so none was compared."], "values": {"formation_energy_eV_per_atom": -0.639, "energy_above_hull_meV_per_atom": 45, "cohesive_energy_eV_per_atom": 4.04, "band_gap_eV": 0.0, "states_at_fermi_level_per_eV_per_atom": 0.6, "unenhanced_sommerfeld_coefficient_mJ_per_K2_per_mol_of_atoms": 1.41, "density_g_per_cm3": 7.52, "volume_Å3_per_atom": 18.33, "magnetic_order": "none", "dimensions_of_bonding": 3, "is_polar": true, "nearest_neighbours_Å": {"Pd–Pd": 2.66, "Ca–Pd": 3.07, "Mg–Pd": 3.07}, "neighbours": {"Ca1": "12 Pd (3 at 3.07, 3 at 3.14 and 6 at 3.17 Å), 3 Mg at 3.25 Å and 1 Ca at 3.34 Å", "Ca2": "12 Pd (9 at 3.16 and 3 at 3.20 Å) and 4 Ca (3 at 3.33 and 1 at 3.34 Å)", "Ca3": "12 Pd (6 at 3.12, 3 at 3.17 and 3 at 3.27 Å), 1 Mg at 3.25 Å and 3 Ca at 3.33 Å", "Mg": "12 Pd (3 at 3.07, 3 at 3.14 and 6 at 3.17 Å) and 4 Ca at 3.25 Å", "Pd1": "6 Pd (3 at 2.66 and 3 at 2.68 Å), 3 Mg at 3.14 Å and 3 Ca at 3.14 Å [icosahedron]", "Pd2": "6 Pd at 2.71 Å and 6 Ca (3 at 3.16 and 3 at 3.17 Å) [icosahedron]", "Pd3": "6 Pd at 2.66 to 2.71 Å, 4 Ca (1 at 3.07, 2 at 3.12 and 1 at 3.20 Å) and 2 Mg at 3.17 Å [icosahedron]", "Pd4": "6 Pd at 2.67 to 2.71 Å, 1 Mg at 3.07 Å and 5 Ca (2 at 3.16, 2 at 3.17 and 1 at 3.27 Å) [icosahedron]"}, "lowest_mixture_of_other_formulas": [{"formula": "CaPd2", "space_group": "Fd-3m", "share_of_atoms": 0.75, "formation_energy_eV_per_atom": -0.716, "structure_is_from": "the Materials Project"}, {"formula": "MgPd2", "space_group": "Pnma", "share_of_atoms": 0.25, "formation_energy_eV_per_atom": -0.587, "structure_is_from": "the Materials Project"}], "energy_above_that_mixture_meV_per_atom": 45}, "structure": {"cell": {"a": 5.377, "c": 26.35}, "sites": [["Ca", "3a", 0, 0, 0], ["Ca", "3a", 0, 0, 0.1269], ["Ca", "3a", 0, 0, 0.5062], ["Mg", "3a", 0, 0, 0.6297], ["Pd", "3a", 0, 0, 0.3147], ["Pd", "3a", 0, 0, 0.8151], ["Pd", "9b", 0.1663, 0.8337, 0.8995], ["Pd", "9b", 0.1676, 0.8324, 0.3972]], "relaxed_in": "r²SCAN", "before_relaxation": {"source": "a calculated one from the Alexandria database", "space_group": "R3m", "cell": {"a": 5.437, "c": 26.475}, "sites": [["Ca", "3a", 0, 0, 0], ["Ca", "3a", 0, 0, 0.1275], ["Ca", "3a", 0, 0, 0.5066], ["Mg", "3a", 0, 0, 0.6296], ["Pd", "3a", 0, 0, 0.3151], ["Pd", "3a", 0, 0, 0.8154], ["Pd", "9b", 0.1664, 0.8336, 0.8997], ["Pd", "9b", 0.1676, 0.8324, 0.3975]]}}, "notes_on_the_results": {"notes": ["No lower state came from starting with parallel spins."]}, "run_times": {"relaxation_and_ground_state": ["The learned potential PET-MAD, first guess at the structure, which DFT may not use (12 atoms): 9 s on 4 vCPUs (AMD EPYC).", "r²SCAN single point, 5 runs (12 atoms): from 29 s (196 k-points, light settings) to 64 s (500 k-points) on 4 vCPUs (Intel Xeon), summing to 3.7 min.", "r²SCAN relaxation (12 atoms, 196 k-points, 5 steps): 18 s on 16 vCPUs (Intel Xeon).", "r²SCAN single point with band energies (12 atoms, 242 k-points, bands at 98 k-points): 39 s on 16 vCPUs (Intel Xeon).", "Together these used 31 vCPU-minutes."]}}